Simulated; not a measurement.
{"formula": "MgInGa6", "space_group": "Pmm2", "property": "Bader charges", "method": {"name": "r²SCAN, with Bader's analysis of the density", "program": "our DFT code", "known_error": "In our tests on over 100 crystals, our DFT code's and VASP's mean charges of an element differed by 0.01 e in the median, and by about 0.3 e at most, in perchlorates, where our DFT code's match a calculation with all the electrons."}, "notes": ["Sites are numbered by element in the order of the structure's list, and are given only where an element's atoms differ by 0.05 e or more.", "A Bader charge is not an oxidation state: in a salt it's usually smaller, and in an alloy it also counts how the atoms share the space.", "Our own script averages the atoms' charges, and gives any maximum of the density on a bond between two like atoms of a non-metal or metalloid to those atoms.", "Electrons between the atoms, as in an electride, count as an atom's unless the density has a maximum there."], "caution": "The crystal's structure or ground state is in some doubt; see the notes after the results.", "structure": {"cell": {"a": 3.979, "b": 6.219, "c": 6.387}, "sites": [["Mg", "1a", 0, 0, 0], ["In", "1d", 0.5, 0.5, 0.1042], ["Ga", "1b", 0, 0.5, 0.7695], ["Ga", "1c", 0.5, 0, 0.3273], ["Ga", "2g", 0, 0.2843, 0.3979], ["Ga", "2h", 0.5, 0.2095, 0.7084]], "relaxed_in": "r²SCAN", "starting_structure": "a calculated one from the Alexandria database"}, "values": {"mean_charges_e": {"Mg": 1.5, "In": 0.23, "Ga": -0.29}, "charges_of_unlike_sites_e": {"Ga1": -0.2, "Ga2": -0.49, "Ga3": -0.14, "Ga4": -0.38}, "mean_basin_volumes_Å3": {"Mg": 8.2, "In": 23.8, "Ga": 21.0}}, "ground_state": {"method": "r²SCAN", "program": "our DFT code", "energy_above_hull_meV_per_atom": 95, "magnetic_order": "none"}, "notes_on_the_results": {"notes": ["The remaining notes are on the crystal's structure and ground state.", "The crystal's relaxation moved far from the starting structure."]}, "run_times": {"this_property": ["Our DFT code, r²SCAN single point with Bader charges (8 atoms, 540 k-points): 60 s on 4 vCPUs (Intel Xeon)."]}}